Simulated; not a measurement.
{"material": "bilayer LiNH₃I", "family": "bilayers of layered halides, oxides and other crystals", "design": {"layer": "LiNH3I"}, "joint": "bilayer LiNH₃I", "method": "Two layers in vacuum, at 0 K, with their atoms and lattice relaxed in r²SCAN+rVV10 (PAW, 500 eV, and 700 eV for the lattice). They are also pressed up to 1.2 Å closer and relaxed again, and the lower minimum is kept. Stiffnesses are those between the layers' centres of mass, with each plane of atoms free to move as a whole, and that for shear is the mean of two directions. The parted layers keep the joint's lattice. Where a crystal has two unlike gaps that alternate, only one is calculated. Band gaps are found on a k-mesh, where any spin–orbit shift is r²SCAN's, and any shift to HSE06 is interpolated from a mesh that may be coarser. Energies and forces have no spin–orbit coupling or dipole correction. No other stacking, magnetic order or charge-density wave is sought.", "check_against_measurements": {"summary": "The gap was compared with those of 43 bulk crystals (Crystallography Open Database), 36 of them with halogens outermost. On the 40 that gave a value it was 0.02 Å too wide on average, and 0.11 Å off in a change between two of them, against 1.0 Å for predicting none. Only three had gaps under 2 Å, which came out about 0.16 Å too narrow, and without them the error is 0.09 Å against 0.46. All but one had at most 8 atoms in a layer's cell, as only half of the list does. The comparison leaves out hydroxides, which are unchecked, and five layers with pnictogens outermost that had been compared earlier, one of which was 1.1 Å wider than its bulk crystal. The stiffnesses were compared with 13 crystals' each, nearly all from a bulk crystal's elastic constants or vibrations, which needn't be a bilayer's. A change in the shear stiffness was off by a factor of 2.3, against 2.7 for predicting none, and one in the normal stiffness by a factor of 2.6, which is no better than predicting none. Without that same pnictogen the factors are 1.5 and 1.9. The work of separation is unchecked.", "properties": {"gap between the layers": {"bar": "met", "least_change_taken_as_resolved": "0.35 Å"}}, "failed": {"normal stiffness": "an error in a change of 0.96 in the logarithm, against a bar of 0.25 and 0.88 for predicting no change"}}, "start": "The layers began as they lie in a library's structure of the crystal, in space group 4, which a learned potential had relaxed. Their gap began at 0.72 Å. Once relaxed, they were pressed 1.2 Å closer and relaxed again, which led to the same energy, within 0.002 J/m².", "spins": "The calculation has no spin polarisation.", "k_mesh": [12, 10], "values": {"normal_stiffness_GPa_per_nm": 39.9, "breathing_mode_per_cm": 33.7, "breathing_mode_share_of_rigid_motion": 0.94, "shear_stiffness_GPa_per_nm": 12.0, "shear_modes_per_cm": [16.9, 18.8], "gap_between_outermost_nuclei_angstrom": 0.789, "nearest_atoms": "H–H", "nearest_distance_angstrom": 2.79, "work_of_separation_J_per_m2": 0.291, "rigid_pull_angstrom_and_J_per_m2": [[-0.36, 0.0618], [-0.18, 0.0129], [0.0, 0.0], [0.18, 0.0089], [0.36, 0.03], [0.54, 0.0566], [0.72, 0.085], [0.9, 0.1125], [1.08, 0.138]], "one_layer_as_it_lies_in_the_joint": {"method": "HSE06 plus r²SCAN's spin–orbit shift", "band_gap_eV": 4.53}, "bilayer": {"method": "HSE06 plus r²SCAN's spin–orbit shift", "band_gap_eV": 4.78}}, "structure_before_relaxing": {"lattice_angstrom": [[4.7088, 0.0, 0.0], [0.0, 6.3615, 0.0], [0.0, 0.0, 29.16]], "symbols": ["Li", "I", "N", "I", "Li", "H", "H", "H", "N", "H", "H", "H", "Li", "I", "N", "I", "Li", "H", "H", "H", "N", "H", "H", "H"], "positions_angstrom": [[3.281, 1.712, 9.859], [0.958, 0.016, 9.58], [3.371, 3.073, 8.366], [3.14, 3.197, 12.315], [0.817, 4.893, 12.036], [3.33, 4.024, 8.746], [2.615, 3.009, 7.677], [4.239, 3.021, 7.823], [0.726, 6.254, 13.529], [0.768, 0.843, 13.149], [4.568, 6.202, 14.072], [1.483, 6.189, 14.218], [0.62, 1.712, 17.124], [3.006, 0.016, 16.845], [0.711, 3.073, 15.631], [0.48, 3.197, 19.58], [2.866, 4.893, 19.301], [0.67, 4.024, 16.011], [4.663, 3.009, 14.942], [1.579, 3.021, 15.088], [2.775, 6.254, 20.794], [2.816, 0.843, 20.414], [1.907, 6.202, 21.337], [3.532, 6.189, 21.483]], "layer": [0, 0, 0, 0, 0, 0, 0, 0, 0, 0, 0, 0, 1, 1, 1, 1, 1, 1, 1, 1, 1, 1, 1, 1]}, "structure": {"lattice_angstrom": [[4.5754, 0.0, 0.0], [0.0, 5.8081, 0.0], [0.0, 0.0, 29.16]], "symbols": ["Li", "I", "N", "I", "Li", "H", "H", "H", "N", "H", "H", "H", "Li", "I", "N", "I", "Li", "H", "H", "H", "N", "H", "H", "H"], "positions_angstrom": [[2.997, 1.42, 9.976], [0.71, -0.127, 9.622], [3.004, 2.819, 8.539], [2.994, 2.793, 12.4], [0.709, 4.398, 12.096], [2.224, 3.466, 8.636], [2.964, 2.446, 7.597], [3.833, 3.407, 8.591], [0.697, 5.765, 13.553], [0.707, 0.884, 13.136], [4.449, 5.736, 14.151], [1.494, 5.733, 14.185], [0.687, 1.494, 17.064], [2.978, -0.111, 16.76], [0.7, 2.861, 15.607], [0.687, 2.777, 19.538], [2.975, 4.324, 19.184], [0.69, 3.789, 16.024], [4.478, 2.829, 14.975], [1.523, 2.832, 15.009], [2.968, 5.723, 20.621], [3.748, 0.562, 20.524], [2.139, 6.311, 20.569], [3.009, 5.35, 21.563]], "layer": [0, 0, 0, 0, 0, 0, 0, 0, 0, 0, 0, 0, 1, 1, 1, 1, 1, 1, 1, 1, 1, 1, 1, 1]}, "run_times": ["r²SCAN+rVV10 relaxation of the lattice in the DFT code, 3 runs (24 atoms): 330 to 1,026 s each on 16 vCPUs (AMD EPYC).", "r²SCAN+rVV10 relaxation, 3 runs (12 to 24 atoms): 40 to 418 s each on 16 vCPUs (AMD EPYC, Intel Xeon).", "r²SCAN+rVV10 single points, 19 runs (24 atoms): 136 to 693 s each on 16 vCPUs (AMD EPYC, Intel Xeon).", "r²SCAN+rVV10 band edges, 4 runs (12 to 24 atoms): 7 to 21 s each on 16 vCPUs (AMD EPYC).", "r²SCAN spin–orbit band edges (12 atoms): 67 s on 16 vCPUs (AMD EPYC).", "HSE06 band edges, 2 runs (12 to 24 atoms): 182 to 976 s each on 16 vCPUs (AMD EPYC).", "r²SCAN spin–orbit band edges (24 atoms): 88 s on 60 vCPUs (AMD EPYC)."]}